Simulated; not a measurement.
{"formula": "Zr4AlC3", "space_group": "P6_3/mmc", "property": "surface energy and work function", "of": {"face": "(1 0 -1 0)", "termination": "Al (out of Zr2AlC2), with 2 Zr (out of Zr4C2) at 0.96 Å, 2 C (out of Zr2AlC2) at 1.93 Å, Zr2Al (out of Zr2AlC2) at 2.89 Å, Zr2C2 (out of Zr4C2) at 3.86 Å, Zr2C2 (out of Zr2AlC2) at 4.82 Å and Zr2AlC2 at 5.79 Å beneath it as cut"}, "method": {"name": "r²SCAN on a slab", "program": "dft", "known_error": "In our r²SCAN tests, work functions were 0.2 eV too low on average and up to 0.7 (37 faces of 16 crystals), and five elements' mean surface energies within 21% of measurement; compounds' are untested."}, "notes": ["The surface stress is rough: in our test on one face of a metal, it went from 0.8 to 1.9 N/m with the mesh and the thickness.", "The cut isn't flat, but goes round some atoms.", "The cut breaks 33.1 Zr–Zr (3.26 to 3.34 Å), 14.2 Zr–C (2.25 to 2.43 Å) and 4.7 Zr–Al (3.06 Å) bonds per nm², for the two new faces together.", "The slab is bare and stoichiometric. A learned potential (PET-OMat) chose its cut and starting positions, from which r²SCAN relaxed it. A reconstruction may have been missed, and no other thickness was tried."], "caution": "Some of these results are doubtful; see the notes after them.", "values": {"surface_energy_J_per_m2": 1.91, "work_function_eV": 3.33, "tensile_surface_stress_averaged_over_directions_N_per_m": 1.0, "outer_atoms_move_out_from_slab_middle_A": {"Al": -1.42}}, "structure": {"cell": {"a": 3.341, "c": 25.3}, "sites": [["Zr", "4e", 0, 0, 0.1562], ["Zr", "4f", "1/3", "2/3", 0.0519], ["Al", "2c", "1/3", "2/3", 0.25], ["C", "2a", 0, 0, 0], ["C", "4f", "1/3", "2/3", 0.61]], "relaxed_in": "r²SCAN", "starting_structure": "a calculated one, made by putting other elements into a structure from the Materials Project or the Crystallography Open Database and relaxing it with the learned potential PET-OMat", "slab": {"atoms": 64, "thickness_A": 11.6, "surface_cell": {"a": 3.34, "b": 25.3, "gamma": 90.0}}}, "ground_state": {"method": "r²SCAN", "program": "dft", "energy_above_hull_meV_per_atom": 16, "magnetic_order": "none"}, "notes_on_the_results": {"notes": ["Relaxing moves Al atoms by up to 1.4 Å, so the values are of a face that has rearranged, and may no longer end as it was cut."]}, "run_times": {"this_property": ["The learned potential PET-OMat, first guess at the structure, which DFT may not use (16 atoms): 10 s on 4 vCPUs (AMD EPYC).", "The learned potential PET-OMat, screening and relaxations of candidate slabs, 4 runs: from 42 s (at most 112 atoms, 1 face) to 3.5 min (at most 200 atoms, 4 faces) on 16 vCPUs (AMD EPYC), summing to 7.5 min.", "r²SCAN relaxation in a fixed cell (16 atoms, 121 k-points, cell with vacuum, 4 steps): 37 s on 4 vCPUs (Intel Xeon Platinum 8488C).", "r²SCAN relaxation in a fixed cell, 2 runs (64 atoms, 22 k-points, cell with vacuum): 2.1 min (7 steps) and 6.1 min (6 steps) on 16 vCPUs.", "r²SCAN single point, 4 runs (16 atoms): from 14 s (867 k-points) to 5.5 min (1,173 k-points) on 4 vCPUs, summing to 7.8 min.", "r²SCAN single point, 2 runs (64 atoms, 51 k-points, cell with vacuum): 5 to 9 s each on one H100 GPU.", "Together these used 4.8 vCPU-hours and 14 s of an H100.", "These runs were for 3 cuts of its faces together."]}}